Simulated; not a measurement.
{"step": "SiI3OC(CH3)(CHC(CH3)(O))* → SiI2OC(CH3)(CHC(CH3)(O))* + I*", "face": "IrSi(011)", "about": "Part of a network of reactions for the thermal atomic layer deposition of IrSi on itself. The slab was cut from the crystal at rev-vdW-DF2's lattice (a = 5.556, b = 3.295, c = 6.265 Å), and is 7.4 Å thick, with its lowest 50% of atoms held and Si outermost. In rev-vdW-DF2 it had the lowest surface energy, by only 1 to 3%, of 38 endings of 9 low-index faces that aren't polar, each in its smallest cell, at chemical potentials midway between those of the film's equilibria with its two neighbouring solids. In rev-vdW-DF2's tests of this slab with Cl, CO and an adatom, a finer k-mesh than the energies' moved an energy of adsorption by up to 0.03 eV (1.6%), and more held layers by 0.07 eV (4.1%), where the percentages are of those energies' mean size.", "method": "Plane-wave PAW DFT in our DFT code. rev-vdW-DF2 made the structures and vibrations, from starts that learned potentials proposed, and r²SCAN+rVV10, optB88-vdW and RPBE are single points on those structures. optB88-vdW is close kin to rev-vdW-DF2, so their agreement shows little, and RPBE has no dispersion, so it binds large fragments too weakly. A star marks what is adsorbed. Each fragment is alone in its cell on a clean face, where a film that grows is crowded and rough. Energies are electronic, with no zero-point energy unless they say so. The slab is Ir48Si48, with its lowest 48 atoms held, in a cell of 1.57 nm² by 27.5 Å, with a dipole correction. Its k-mesh is 2×2 shifted for structures and 2×2 shifted for energies, which are extrapolated from a Gaussian smearing of 0.2 eV. Each energy had a search for lower electronic states. rev-vdW-DF2's also tested for a magnet, and the other methods have spin only where it found one. Wavenumbers are with the slab held still, so by the reduced mass the stretch of a bond to one of its atoms is too low, by up to about half where that atom is much the lighter. Reactants and products are each at their lowest found, and apart, from runs that aren't among those timed here. For a metal complex that any cycle doses, a whole silane, H2, O2, O3 and N2O, that is only among the forms in which it lands from the gas. Free molecules and solids were relaxed in rev-vdW-DF2 too, in cells and meshes of their own, and each method has one cutoff for them and the slab. Atoms count as bonded within 1.22 times the sum of their covalent radii plus 0.1 Å, and hollows of different stacking aren't told apart.", "search": "The learned potential PET-MAD began 18 scans and 40 guesses with the bonds half made, and refined the lowest, which it also tried at 24 other places. Another learned potential climbed from 32 copies of the lowest tops. DFT tried 3 of the lowest paths, and a lower one may exist. Moves between sites and conformers are taken to be faster than the step. One calculator jumped between all these structures, which is the likely cause of any warning on its trajectory's energy.", "known_errors": ["Against 15 barriers of small molecules on Ru, Rh, Ir and NiAl, derived from measurements (three are those of functionals that match molecular beams, one of them RPBE), the mean absolute error was 0.41 eV (46% of the mean size) in rev-vdW-DF2, 0.50 (55%) in r²SCAN+rVV10, 0.35 (39%) in optB88-vdW and 0.16 (18%) in RPBE. On average rev-vdW-DF2 put the 7 from the gas 0.56 eV (77%) too low, the 5 splittings on the surface 0.29 eV (31%) too low and the 3 recombinations 0.28 eV (22%) too high. In rev-vdW-DF2, 29 differences between them of over 0.2 eV (0.87 on average) were 58% off, and 86% had the right sign. So rev-vdW-DF2 missed our pass mark (0.2 eV and 25%, with differences under 50% off and 85% right in sign). RPBE met it. Trends between faces are barely tested. No measured case had a halogen, a precursor or a large ligand, or was on Mo or a silicide.", "A random 162 steps were searched again on PET-MAD alone, about three times as hard and from another seed. In rev-vdW-DF2 its top was over 0.1 eV lower (about 14% of a typical barrier) in 24, and that much higher in 11. Only 10 of the lower ones were converged saddles that lead to the products, and those were at most 0.5 eV lower.", "As a test of the program alone, VASP made r²SCAN+rVV10 single points on the same structures for 1099 steps of smaller fragments without spin. Its barriers differed from our DFT code's by a mean 0.004 eV (0.6% of their mean size), and by at most 0.03."], "outcome": "The top is a saddle that was converged on DFT's forces, with a negative curvature along its mode. DFT relaxations from its two sides gave the structures before and after it. Those could stop at 0.05 eV/Å, so either may be a shelf and no true minimum.", "top_above_the_reactants_eV": {"rev-vdW-DF2": 0.35, "r²SCAN+rVV10": 0.52, "optB88-vdW": 0.29, "RPBE": 0.35, "range": "0.23 eV, 61% of their mean size (0.23 eV without RPBE)"}, "top_above_the_free_molecule_eV": {"rev-vdW-DF2": -2.19, "r²SCAN+rVV10": -2.38, "optB88-vdW": -2.34, "RPBE": -0.05, "range": "2.33 eV, 134% of their mean size (0.19 eV without RPBE)", "signs": "agree"}, "reaction_energy_eV": {"rev-vdW-DF2": -1.81, "r²SCAN+rVV10": -1.98, "optB88-vdW": -1.77, "RPBE": -1.59, "range": "0.39 eV, 22% of their mean size (0.21 eV without RPBE)", "signs": "agree"}, "rates": {"about": "By transition-state theory, at kT/h over the highest in free energy of the top and the two sides, with no tunnelling, diffusion or count of equivalent paths. Where two fragments meet, a constant is per site, and is to be multiplied by both coverages. The adsorbate's atoms vibrate harmonically on a rigid slab, with imaginary modes and those under 50 cm⁻¹ raised to that, which understates the entropy of what is loosely bound.", "°C": [200, 300, 400], "forward": {"rev-vdW-DF2_zero_point_change_to_the_top_eV": -0.03, "rev-vdW-DF2_prefactor_over_the_top_at_300_°C_per_s": "8.4e+12", "log10_rate_constant_per_s": {"rev-vdW-DF2": [9.5, 10.2, 10.6], "r²SCAN+rVV10": [7.6, 8.6, 9.3], "optB88-vdW": [10.2, 10.7, 11.0], "RPBE": [9.5, 10.1, 10.6], "range": [2.6, 2.1, 1.7], "range_without_RPBE": [2.6, 2.1, 1.7]}}, "backward": {"rev-vdW-DF2_zero_point_change_to_the_top_eV": -0.03, "rev-vdW-DF2_prefactor_over_the_top_at_300_°C_per_s": "1.4e+13", "log10_rate_constant_per_s": {"rev-vdW-DF2": [-9.5, -5.5, -2.7], "r²SCAN+rVV10": [-13.2, -8.6, -5.3], "optB88-vdW": [-8.4, -4.6, -2.0], "RPBE": [-7.2, -3.6, -1.1], "range": [6.0, 5.0, 4.2], "range_without_RPBE": [4.8, 4.0, 3.3]}}, "from_the_gas": {"about": "Of an ideal gas that is trapped at every collision, and then either leaves or takes this step, on 15 sites a nm².", "collisions_per_site_and_s_at_10_Pa": [3600.0, 3300.0, 3000.0], "log10_chance_per_collision": {"rev-vdW-DF2": [0.0, 0.0, 0.0], "r²SCAN+rVV10": [0.0, 0.0, 0.0], "optB88-vdW": [0.0, 0.0, 0.0], "RPBE": [-6.7, -6.6, -6.6], "range": [6.7, 6.6, 6.6], "range_without_RPBE": [0.0, 0.0, 0.0]}}}, "in_rev-vdW-DF2": {"apart": {"SiI3OC(CH3)(CHC(CH3)(O))*": "O to 1 Si; C to 1 Si; I to 1 Si; I to 1 Ir", "SiI2OC(CH3)(CHC(CH3)(O))*": "O to 1 Si; C to 1 Si; Si to 1 Ir; I to 1 Si", "I*": "I to 1 Si"}, "along_the_path": {"before": {"eV_against_the_top_on_the_structures_mesh": -0.34, "parting_Si15–I18_Å": 2.52, "bonded": "O to 1 Si; C to 1 Si; I to 1 Si; I to 1 Ir"}, "top": {"eV_against_the_top_on_the_structures_mesh": 0.0, "parting_Si15–I18_Å": 3.33, "bonded": "O to 1 Si; C to 1 Si; I to 1 Si; I to 2 Ir and 1 Si"}, "after": {"eV_against_the_top_on_the_structures_mesh": -0.04, "parting_Si15–I18_Å": 3.98, "bonded": "O to 1 Si; C to 1 Si; I to 1 Si; I to 2 Ir and 1 Si"}}, "at_the_top": {"bonds_to_the_slab_Å": {"O6–Si(s)": [1.69], "C9–Si(s)": [1.98], "I17–Si(s)": [2.56], "I18–Ir(s)": [2.84, 2.85], "I18–Si(s)": [2.96]}, "own_bonds_Å": {"C1–C5": 1.49, "C5–O6": 1.39, "C5–C7": 1.36, "C7–C9": 1.5, "C9–C10": 1.53, "C9–O14": 1.42, "O14–Si15": 1.62, "Si15–I16": 2.58, "Si15–I17": 3.0}, "bader_charge_e": -1.77, "bader_charges_e": {"C1": 0.03, "C5": 0.48, "O6": -1.35, "C7": -0.04, "C9": -0.03, "C10": 0.02, "O14": -1.41, "Si15": 1.27, "I16": -0.47, "I17": -0.37, "I18": -0.09}, "work_function_eV": {"clean": 4.95, "with_it": 5.37}, "d_band_centre_of_the_bonded_atoms_when_clean_eV": -2.11, "largest_move_of_a_slab_atom_Å": 0.25, "wavenumbers_cm-1": "23i 18 27 37 48 60 61 72 79 99 107 117 135 161 174 191 215 228 232 266 287 316 336 413 478 494 579 633 709 787 842 911 996 1013 1017 1036 1086 1143 1157 1283 1347 1356 1408 1413 1415 1427 1577 2911 2929 2970 2998 3037 3044 3081", "structure_Å": "C1 0.00 0.00 2.80; H2 -0.18 0.71 1.98; H3 0.53 0.55 3.59; H4 -0.96 -0.36 3.20; C5 0.86 -1.13 2.33; O6 2.08 -0.70 1.83; C7 0.50 -2.43 2.45; H8 -0.50 -2.63 2.83; C9 1.31 -3.68 2.18; C10 2.77 -3.62 2.61; H11 3.27 -4.57 2.38; H12 2.81 -3.44 3.70; H13 3.31 -2.81 2.10; O14 0.69 -4.77 2.83; Si15 0.34 -5.90 3.95; I16 -0.65 -4.56 5.93; I17 -2.27 -6.59 2.63; I18 2.23 -7.51 1.73; Si(s) 2.30 -0.73 0.16; Si(s) 1.07 -4.01 0.24; Si(s) -1.51 -6.66 0.18; Ir(s) 3.45 -7.41 -0.85; Ir(s) 0.84 -6.37 -0.47; Si(s) 3.18 -9.69 -0.04"}}, "notes": ["SiI3OC(CH3)(CHC(CH3)(O))* is taken as it lands from the gas, with no full bond from its Si to the slab. A form with one may be much lower, and may be the one in which it lands on another face."], "run_times": ["a search for a fragment's poses with the learned potential PET-MAD (114 atoms): 1,236 s on 16 vCPUs (AMD EPYC).", "a search for a step's saddles with the learned potential PET-MAD (114 atoms): 1,850 s on 16 vCPUs (Intel Xeon).", "rev-vdW-DF2 search for a saddle and its ends in our DFT code, with the learned potential PET-MAD choosing the steps (114 atoms): 1,381 s on 16 vCPUs (AMD EPYC).", "rev-vdW-DF2 relaxation of a slab in our DFT code (96 atoms): 55 s on 16 vCPUs (AMD EPYC).", "rev-vdW-DF2 single point on a slab in our DFT code, with a search for lower electronic states, 3 runs (96 to 114 atoms): 26 to 318 s each on 16 vCPUs (AMD EPYC).", "r²SCAN+rVV10 single point on a slab in our DFT code, with a search for lower electronic states, 2 runs (96 to 114 atoms): 161 to 388 s each on 16 vCPUs (AMD EPYC, Intel Xeon).", "optB88-vdW single point on a slab in our DFT code, with a search for lower electronic states, 2 runs (96 to 114 atoms): 31 to 179 s each on 16 vCPUs (AMD EPYC, Intel Xeon).", "RPBE single point on a slab in our DFT code, with a search for lower electronic states, 2 runs (96 to 114 atoms): 26 to 51 s each on 16 vCPUs (AMD EPYC, Intel Xeon).", "searches for saddles and their ends with a learned potential, and not DFT (114 atoms): 28 s on one shared H100.", "rev-vdW-DF2 force constants of an adsorbate by finite differences in our DFT code, 3 runs (114 atoms): 1,010 to 2,003 s each on 16 vCPUs (AMD EPYC, Intel Xeon)."]}